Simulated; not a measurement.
{"formula": "Ba2ZnF8", "space_group": "C2/m", "property": "orbital make-up of the electronic states", "method": {"name": "r²SCAN, with Löwdin's projections of the states", "program": "our DFT code", "known_error": "In our tests on 61 crystals, our DFT code and VASP agreed within 0.05 eV on a centre and 1 point on a share nine times in ten, but another choice of orbitals often changes a share by 10 to 60% of itself, and typically moves a centre by 0.1 eV, or by 0.3 for an early metal's d and 0.7 for a metal's p."}, "notes": ["Our DFT code projects the states on free atoms' orbitals, made orthogonal by Löwdin's method, and our own script averages over energy, so counts and shares are approximate.", "A shell's centre is the mean energy of the middle 80% of its filled states, over all its element's atoms, and its marks are the means around their 10% and 90% points. Its count includes its share of the bonds, so a formally empty shell has one too.", "What a shell has below the lowest energy that is counted, as in the 2s bands of N, O and F, is left out, so its count can be short.", "In our tests against measurement (in arXiv:1505.05245 and arXiv:2007.11150), r²SCAN put the d states of Zn and Cd 1.6 to 3.2 eV too high.", "Energies are from the valence-band top, and states are counted down to −12 eV, or −17 for Ba 5p and Zn 3d. A shell may have gaps between its marks, so its centre is a mean and needn't be a level. Weight in a distant band can pull a mark far out, and the centre too.", "The shares of the highest filled and the lowest empty state are means over any states that are degenerate with them. Those within 0.3 eV can differ, since a flatter band nearby can outweigh that state.", "The rest of the states lies in shells that aren't named, such as most elements' outer s, or in no orbital, as between the atoms. Most metals' empty p shells aren't projected on, so their neighbours' counts and shares take in part of that weight.", "The empty d shell of Ba is projected on for the shares, and not for the counts.", "The d shell of Ba is wide enough to take in part of the neighbours' states, so its weight in the filled states can be too high.", "These states are calculated without spin–orbit coupling, which would split Ba 5p.", "The remaining notes are on the crystal's structure and ground state.", "Where the moments lie on non-metals, the gap in r²SCAN can be far narrower than a hybrid functional's.", "r²SCAN can choose the wrong magnetic order, or give one to a crystal that really has none."], "values": {"filled_shells": {"Ba 5p": {"electrons_per_atom": 5.9, "centre_eV": -8.44, "lower_mark_eV": -8.6, "upper_mark_eV": -7.3}, "Zn 3d": {"electrons_per_atom": 9.7, "centre_eV": -4.73, "lower_mark_eV": -5.6, "upper_mark_eV": -2.3}, "F 2p": {"electrons_per_atom": 5.6, "centre_eV": -1.46, "lower_mark_eV": -3.9, "upper_mark_eV": -0.3}}, "shares_within_0.3_eV_of_the_valence_band_top_percent": {"F 2p": 94, "Zn 3d": 3, "Ba 5d": 1, "the rest": 2}, "shares_within_0.3_eV_of_the_conduction_band_bottom_percent": {"F 2p": 74, "Zn 3d": 24, "Ba 5d": 1, "the rest": 2}, "shares_of_the_highest_filled_state_percent": {"F 2p": 88, "Zn 3d": 10, "the rest": 1}, "shares_of_the_lowest_empty_state_percent": {"F 2p": 73, "Zn 3d": 25, "Ba 5d": 1, "the rest": 2}}, "structure": {"cell": {"a": 14.852, "b": 4.562, "c": 5.09, "beta": 110.14}, "sites": [["Ba", "4i", 0.3334, 0, 0.3263], ["Zn", "2a", 0, 0, 0], ["F", "4i", 0.0803, 0, 0.3698], ["F", "4i", 0.1126, 0, 0.9168], ["F", "4i", 0.2698, 0, 0.757], ["F", "4i", 0.4979, 0, 0.1854]], "relaxed_in": "r²SCAN", "starting_structure": "a calculated one from the Alexandria database"}, "ground_state": {"method": "r²SCAN", "program": "our DFT code", "energy_above_hull_meV_per_atom": 60, "magnetic_order": "antiferromagnetic"}, "notes_on_the_results": {"notes": ["The highest energy at which Ba 5p holds most of the states is −8.14 eV, and the next band begins 2.00 eV above that."]}, "run_times": {"this_property": ["Our DFT code, r²SCAN single point with density of states, 2 runs (22 atoms, 147 k-points, 1,014-point k-mesh for the density of states, spin-polarised): 2.2 to 2.5 min each on 16 vCPUs (AMD EPYC).", "Of these, the runs added for the analysis of the shells (methods run: r²SCAN) used 39 vCPU-minutes.", "Of these, the runs added for the analysis of the band edges (methods run: r²SCAN) used 36 vCPU-minutes.", "A calculation may also rest on runs that weren't added for it."]}}